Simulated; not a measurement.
{"formula": "YbCd2", "space_group": "P6_3/mmc", "property": "electric field gradients and quadrupole couplings", "method": {"name": "r²SCAN", "program": "dft", "known_error": "In our tests on 74 crystals, 83 quadrupole couplings of various elements lay typically 10% from the measured ones, and within 25% four times in five, though small ones can be far off."}, "notes": ["The gradients are for atoms at rest. Vzz is the tensor's principal value of largest size. A site's number counts its element's sites in the structure's order.", "Spin–orbit coupling is left out, which can move the gradients at and beside Yb. In our tests it moved some heavy elements' by next to nothing, and Bi's in Bi₂Se₃ by over half.", "The remaining notes are on the crystal's structure and ground state.", "r²SCAN binds trivalent Yb too weakly, by about 0.6 eV for each Yb atom beyond its usual error, and divalent YbCl₂ by 0.4, in our tests against measurement. It also puts Yb's filled 4f levels too high, which narrows the gap of a compound of divalent Yb or closes it."], "caution": "The crystal's structure or ground state is in some doubt; see the notes after the results.", "structure": {"cell": {"a": 5.939, "c": 9.488}, "sites": [["Yb", "4f", "1/3", "2/3", 0.0598], ["Cd", "2a", 0, 0, 0], ["Cd", "6h", 0.8296, 0.6592, 0.25]], "relaxed_in": "r²SCAN", "starting_structure": "a calculated one from the Materials Project"}, "values": {"sites": {"Yb": {"Vzz_1e21_V_per_m2": null}, "Cd1": {"Vzz_1e21_V_per_m2": 0.95, "asymmetry": 0.0, "Vzz_axis": "along c"}, "Cd2": {"Vzz_1e21_V_per_m2": 2.9, "asymmetry": 0.06, "Vzz_axis": "at right angles to c"}}}, "ground_state": {"method": "r²SCAN", "program": "dft", "energy_above_hull_meV_per_atom": 5, "magnetic_order": "none"}, "notes_on_the_results": {"notes": ["In 10²¹ V/m², Vzz comes out as +2.99 (asymmetry 0.00) at Yb. That isn't given as a value, since the f shell may be partly filled, and this calculation can't be relied on for which of its orbitals are filled.", "At Cd1, a coarser mesh of k-points changes the gradient by 10%.", "The remaining notes are on the crystal's structure and ground state.", "The crystal lies 5 meV per atom above another structure of this formula, one built by analogy in space group P6/mmm.", "Spin–orbit coupling takes the ground state's density of states at the Fermi level from 0.72 to 1.60 per eV per atom. So large a change may come from a sharp peak, and is then unreliable."]}, "run_times": {"this_property": ["r²SCAN single point with electric field gradients (12 atoms, 847 k-points): 21 s on 16 vCPUs (AMD EPYC).", "r²SCAN single point with electric field gradients (12 atoms, 486 k-points): 48 s on 4 vCPUs (AMD EPYC).", "Together these used 8.8 vCPU-minutes."]}}